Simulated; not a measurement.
{"material": "amorphous Ti₆₄Si₃₆ oxide", "family": "optical oxide films and glasses", "design": {"base": "Ti", "second": "Si", "second_percent": 36, "third": null, "third_percent": 0, "fourth": null, "fourth_percent": 0}, "nominal_atomic_percent": {"O": 66.67, "Si": 12.0, "Ti": 21.33}, "method": "One cell of this glass, which learned potentials quenched from the melt and DFT then relaxed. One cell's values scatter about the glass's. Springs kept the hot anions from pairing. So fast a quench leaves more disorder than a real glass has, and the composition may really crystallise or unmix. VASP then calculated the cells in r²SCAN+rVV10 at one k-point, without spin. A cell counts as relaxed if no force is over 0.15 eV/Å. A learned potential proposes how the ions follow a strain or a field, and directions in which it slides are pinned. That can leave one cell's modulus a fifth too high. The moduli are Voigt's averages, an upper bound. Neighbours are counted within 1.32 times the cation's usual distance to its three nearest anions, and their means are over the cations. The mean bond length averages each kind of bond's median. The formation energy is from the elements' crystals and molecules, whose runs had their own cutoff and k-meshes, with no correction. The electrons' responses are plain r²SCAN's. The spectrum is of independent electrons on a finer mesh, with the empty bands raised by HSE06's shift. Tauc's line is fitted where α is 30,000 to 200,000 per cm, and no gap is given where it ends well below the cells' lowest transitions. The index is at 633 nm, from ε∞ in a finite field, with that spectrum's dispersion.", "check_against_measurements": {"summary": "Against measurements on dense films and bulk glasses of oxides and oxynitrides, this method's mean error, and its root-mean-square error in a change, were: density 1% low and 5% (45 cases); Young's modulus 18% low and 21% (29 cases); index 1% high and 3% (34 cases); dielectric constant κ 3% low and 37% (76 cases); Tauc gap 13% low and 23% (31 cases, and 1 with no value). Over amorphous materials of all sorts, they were 1% high and 2% for 50 bond lengths, and 1% high and 13% for 53 coordination numbers. No formation energy or thermal conductivity was compared.", "properties": {"density": {"bar": "met", "least_change_taken_as_resolved": "12%"}, "Young's modulus": {"bar": "missed, with an error in a change of 21% (23% among films), against a bar of 11% and 64% for predicting no change", "least_change_taken_as_resolved": "26%"}, "refractive index": {"bar": "missed, with an error in a change of 4.1% among films, against a bar of 3.5% and 19% for predicting no change", "least_change_taken_as_resolved": "7%"}, "dielectric constant κ": {"bar": "missed, with an error in a change of 37% (45% among films), against a bar of 15% and 90% for predicting no change", "least_change_taken_as_resolved": "57%"}, "Tauc gap": {"bar": "missed, with an error in a change of 23%, against a bar of 9% and 39% for predicting no change", "least_change_taken_as_resolved": "26%"}, "mean bond length": {"bar": "missed, with an error in a change of 2.7% among films, against a bar of 2% and 22% for predicting no change", "least_change_taken_as_resolved": "4%"}, "mean coordination number": {"bar": "missed, with an error in a change of 13% (15% among films), against a bar of 10% and 69% for predicting no change", "least_change_taken_as_resolved": "17%"}}}, "atoms_in_the_cell": {"O": 68, "Si": 12, "Ti": 22}, "density_g_per_cm3": 3.152, "youngs_modulus_gpa": 79.532, "mean_coordination": 4.794, "mean_bond_length_angstrom": 1.831, "formation_energy_ev_per_atom": -3.137, "bulk_modulus_gpa": 48.117, "shear_modulus_gpa": 32.475, "failures": [], "structure_from_the_learned_potential": {"cubic_cell_side_angstrom": 10.996, "positions_angstrom": {"O": [[2.35, 9.522, 7.536], [8.479, 7.577, 2.388], [6.979, 5.712, 3.976], [6.647, 7.582, 10.502], [4.333, 5.157, 5.199], [9.382, 2.847, 9.491], [0.822, 4.094, 0.524], [1.458, 5.421, 7.486], [0.144, 10.621, 8.382], [9.213, 7.386, 5.315], [1.141, 0.22, 2.835], [5.657, 0.946, 3.696], [8.189, 5.474, 1.041], [3.979, 10.387, 2.389], [1.684, 5.477, 4.255], [1.061, 2.448, 9.319], [7.481, 9.282, 5.679], [0.544, 2.857, 3.024], [3.044, 8.007, 3.157], [5.866, 10.088, 0.596], [9.755, 1.796, 7.101], [8.578, 9.873, 1.177], [5.104, 2.13, 9.199], [10.584, 7.247, 7.887], [7.361, 2.555, 7.818], [9.177, 9.619, 3.756], [3.006, 1.294, 4.5], [5.243, 7.632, 1.683], [2.136, 7.493, 8.896], [2.299, 6.302, 0.731], [4.471, 9.884, 4.879], [10.202, 9.755, 6.072], [8.829, 4.34, 5.997], [3.073, 7.195, 5.832], [4.988, 8.227, 7.106], [9.536, 5.328, 3.432], [7.599, 1.0, 5.267], [4.168, 5.39, 2.641], [0.371, 5.934, 9.892], [4.902, 1.87, 0.899], [6.442, 3.277, 4.972], [4.126, 8.302, 10.487], [3.827, 0.888, 7.0], [7.36, 1.082, 1.972], [1.898, 9.712, 5.11], [5.225, 7.464, 4.414], [1.266, 1.058, 6.404], [6.663, 9.561, 3.143], [0.295, 3.704, 5.624], [5.977, 9.741, 9.135], [10.002, 1.376, 1.623], [10.688, 6.367, 1.373], [5.171, 5.263, 0.007], [6.845, 6.321, 6.579], [8.584, 6.256, 9.418], [2.876, 3.219, 6.327], [9.898, 8.642, 9.948], [10.051, 0.329, 10.29], [1.558, 1.697, 0.805], [6.056, 10.793, 6.96], [7.548, 1.303, 10.289], [8.98, 2.599, 4.072], [3.175, 3.476, 10.543], [1.249, 9.609, 10.534], [6.373, 3.47, 2.5], [6.916, 3.885, 10.062], [3.6, 10.751, 9.447], [8.22, 8.463, 8.027]], "Si": [[1.668, 2.933, 10.761], [10.82, 9.956, 9.854], [8.188, 9.15, 2.564], [2.762, 1.652, 6.078], [9.067, 8.99, 5.246], [9.236, 6.19, 2.072], [0.821, 5.707, 0.418], [7.76, 2.644, 9.401], [0.922, 6.528, 8.506], [0.551, 1.535, 2.073], [5.673, 8.882, 10.529], [9.303, 7.595, 8.841]], "Ti": [[4.818, 8.697, 3.047], [3.371, 8.938, 6.119], [7.231, 5.799, 10.565], [6.31, 10.746, 5.022], [5.168, 6.638, 5.982], [8.179, 5.882, 5.338], [2.701, 9.113, 9.548], [8.32, 2.529, 6.281], [5.689, 4.501, 3.814], [5.529, 0.442, 1.78], [0.821, 10.334, 6.633], [10.364, 3.743, 4.067], [4.863, 0.503, 8.449], [4.115, 6.337, 1.0], [7.172, 2.193, 3.576], [6.624, 9.086, 7.478], [1.783, 4.598, 5.933], [2.649, 10.735, 3.692], [4.963, 3.192, 10.653], [8.651, 0.626, 0.689], [3.186, 6.385, 3.986], [10.53, 1.641, 8.777]]}}, "structure_relaxed_by_dft": {"cubic_cell_side_angstrom": 10.929, "positions_angstrom": {"O": [[2.274, 9.657, 7.387], [8.133, 7.303, 2.184], [6.553, 5.568, 5.268], [6.787, 7.381, 10.566], [4.01, 5.235, 5.357], [9.255, 2.708, 9.451], [0.698, 4.264, 0.672], [1.675, 5.31, 7.475], [0.122, 10.707, 8.293], [9.014, 6.88, 5.697], [0.964, 10.899, 2.518], [5.611, 0.891, 3.563], [8.359, 5.317, 0.593], [4.043, 10.29, 2.151], [1.555, 5.675, 4.109], [1.107, 2.589, 9.461], [7.283, 8.995, 5.596], [0.574, 2.604, 3.365], [2.931, 8.251, 3.142], [6.106, 9.883, 0.69], [9.753, 1.759, 7.124], [8.794, 9.804, 1.52], [4.633, 2.534, 8.86], [10.886, 7.344, 7.765], [7.099, 1.804, 7.929], [9.155, 8.828, 3.962], [2.853, 1.044, 4.024], [4.944, 7.39, 1.561], [2.531, 7.466, 8.66], [2.309, 6.38, 0.964], [4.448, 9.805, 4.68], [10.111, 9.584, 6.009], [8.183, 4.081, 6.859], [2.958, 7.291, 5.697], [4.753, 8.364, 6.99], [9.472, 5.067, 2.998], [7.55, 0.866, 5.2], [4.087, 5.206, 2.787], [0.653, 6.069, 9.823], [5.026, 1.883, 0.702], [5.965, 2.948, 5.161], [4.364, 8.478, 10.194], [3.751, 1.135, 6.502], [7.399, 1.176, 2.056], [1.765, 9.705, 4.967], [5.074, 7.339, 4.237], [1.131, 1.122, 6.063], [6.682, 9.393, 3.158], [10.861, 4.246, 5.592], [6.606, 9.446, 9.118], [9.949, 1.629, 1.662], [10.573, 6.64, 1.249], [5.339, 5.186, 10.831], [6.413, 6.771, 7.384], [8.597, 6.266, 8.797], [2.551, 3.23, 5.511], [9.887, 8.652, 9.762], [10.202, 0.331, 10.393], [1.648, 1.898, 1.002], [5.923, 10.599, 6.809], [7.537, 1.097, 10.427], [8.723, 2.817, 4.467], [3.15, 3.845, 10.845], [1.472, 9.557, 10.217], [6.465, 3.742, 2.864], [6.855, 3.676, 9.817], [4.059, 10.758, 8.915], [8.523, 8.506, 7.516]], "Si": [[1.668, 3.149, 10.908], [10.899, 9.93, 9.743], [8.201, 8.843, 2.687], [2.575, 1.638, 5.504], [8.916, 8.546, 5.58], [9.145, 6.098, 1.812], [0.841, 5.875, 0.476], [7.667, 2.323, 9.39], [1.245, 6.548, 8.405], [0.566, 1.514, 2.155], [5.934, 8.785, 10.446], [9.47, 7.646, 8.537]], "Ti": [[4.859, 8.636, 2.847], [3.277, 9.045, 5.947], [7.242, 5.676, 10.217], [6.248, 10.537, 4.907], [5.012, 6.702, 5.971], [7.877, 5.821, 6.642], [2.979, 9.165, 9.219], [8.233, 2.273, 6.405], [5.492, 4.4, 4.297], [5.587, 0.468, 1.661], [0.717, 10.344, 6.466], [10.221, 3.744, 3.999], [4.902, 0.954, 7.876], [4.069, 5.864, 1.082], [7.053, 2.206, 3.641], [6.557, 8.883, 7.429], [1.667, 4.757, 5.749], [2.494, 10.343, 3.311], [4.914, 3.264, 10.425], [8.731, 0.564, 0.854], [3.076, 6.538, 3.873], [10.583, 1.669, 8.839]]}}, "run_times": ["melt and quench on the learned potential PET-MAD-S 1.6 (with VASP's single points, to correct its pressure), 6 runs (99 to 102 atoms): 3,462 to 10,474 s each on 4 vCPUs (AMD EPYC, Intel Xeon).", "r²SCAN+rVV10 relaxation in VASP, 6 runs (99 to 102 atoms): 410 to 3,912 s each on 16 vCPUs (AMD EPYC, Intel Xeon).", "r²SCAN response to a field in VASP, 4 runs (99 to 102 atoms): 877 to 2,143 s each on 16 vCPUs (AMD EPYC, Intel Xeon).", "r²SCAN+rVV10 force constants in VASP, 4 runs (99 to 102 atoms): 906 to 2,073 s each on 16 vCPUs (AMD EPYC).", "r²SCAN+rVV10 elastic constants in VASP, 6 runs (99 to 102 atoms): 883 to 2,873 s each on 16 vCPUs (AMD EPYC, Intel Xeon).", "HSE06 levels in VASP, 4 runs (99 to 102 atoms): 209 to 266 s each on 16 vCPUs (AMD EPYC, Intel Xeon).", "r²SCAN optical spectrum in VASP, 4 runs (99 to 102 atoms): 674 to 1,056 s each on 16 vCPUs (AMD EPYC)."]}